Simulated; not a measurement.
{"formula": "AuScO3", "space_group": "Cmmm", "property": "band gap", "method": {"name": "HSE06, without phonons or spin–orbit coupling, but for the values that name the coupling", "program": "dft", "known_error": "In our one test on a compound with trivalent Cu, Ag or Au, the mixed-valent AgO, HSE06's gap was a few tenths of an eV narrower than the measured one, though it often overstates other metals' gaps between d levels."}, "notes": ["HSE06's band edges were sought on its k-mesh, at points where the ground state's bands lie at or near their edges, and where its own levels pointed to a narrower gap. So a place that symmetry doesn't fix is usually taken from those bands, and is only rough.", "The change that spin–orbit coupling makes to the gap is from HSE06 made self-consistent with it.", "Coordinates of k are in the reciprocal axes of the conventional cell."], "values": {"band_gap_eV": 2.2, "gap_type": "indirect", "valence_top_at": "zone-boundary point k = (0, 0, 0.5)", "conduction_bottom_at": "zone-boundary point k = (0, 1, 0.5)", "least_direct_gap_eV": 2.44, "least_direct_gap_at": "near k = (0, 0.4, 0.5)", "band_gap_with_spin_orbit_eV": 2.24, "least_direct_gap_with_spin_orbit_eV": 2.49}, "structure": {"cell": {"a": 8.07, "b": 10.085, "c": 3.159}, "sites": [["Au", "2a", 0, 0, 0], ["Au", "2b", 0.5, 0, 0], ["Sc", "4f", 0.25, 0.25, 0.5], ["O", "4j", 0, 0.1312, 0.5], ["O", "8p", 0.1697, 0.3604, 0]], "relaxed_in": "r²SCAN", "starting_structure": "a calculated one from the Alexandria database"}, "ground_state": {"method": "r²SCAN", "program": "dft", "energy_above_hull_meV_per_atom": 49, "band_gap_eV": 1.0, "band_gap_with_spin_orbit_eV": 1.0, "magnetic_order": "none"}, "notes_on_the_results": {"notes": ["In hindsight, the test on AgO probably shows no error of HSE06's."]}, "run_times": {"this_property": ["HSE06 single point with band energies, 3 runs (10 atoms): from 11 s (32 k-points, bands at 1 k-point) to 23 s (150 k-points, bands at 1 k-point) on 16 vCPUs (AMD EPYC), summing to 56 s.", "HSE06+SOC single point with band energies (10 atoms, 32 k-points, bands at 1 k-point): 59 s on 16 vCPUs (AMD EPYC).", "Together these used 31 vCPU-minutes."]}}